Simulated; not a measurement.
{"formula": "CaMnNiP2", "space_group": "I-4m2", "property": "magnetic ordering temperature, exchange couplings and magnons", "method": {"name": "r²SCAN linear response, with a classical Monte Carlo", "program": "The DFT code and UppASD 6.0.2"}, "notes": ["These values belong to the calculated collinear order, which may well not be the real one, and another order would have others.", "The spins are turned slightly, with all the electrons free to relax, and the energy is mapped on E = −Σ J e·e over pairs of unit vectors, so a positive J favours parallel spins.", "The model leaves out anisotropy, which can hold a collinear order against a small gain.", "The Curie–Weiss temperature is much rougher than an ordering temperature, and can have the wrong sign where couplings compete.", "A coupling's neighbours are the number of such pairs that an atom of its first site has, on average.", "The remaining notes are on the crystal's structure and ground state.", "r²SCAN can give a metal moments that are too large, or that the real one lacks, and can choose the wrong order."], "caution": "Some of these results are doubtful; see the notes after them.", "structure": {"cell": {"a": 3.92, "c": 9.918}, "sites": [["Ca", "2a", 0, 0, 0], ["Mn", "2c", 0, 0.5, 0.25], ["Ni", "2d", 0, 0.5, 0.75], ["P", "4e", 0, 0, 0.3764]], "relaxed_in": "r²SCAN", "starting_structure": "a calculated one from the Alexandria database"}, "values": {"curie_temperature_K": null, "mean_field_temperature_K": null, "curie_weiss_temperature_K": 354, "model_keeps_the_order": false, "magnon_bandwidth_meV": null, "mean_spins_with_what_they_induce_μB": {"Mn": 3.41}, "chief_couplings": [{"pair": "Mn–Mn", "distance_Å": 3.92, "neighbours": 4, "J_meV": 3.9}, {"pair": "Mn–Mn", "distance_Å": 5.54, "neighbours": 4, "J_meV": 10.6}, {"pair": "Mn–Mn", "distance_Å": 5.68, "neighbours": 8, "J_meV": 10.1}, {"pair": "Mn–Mn", "distance_Å": 7.84, "neighbours": 4, "J_meV": -2.3}, {"pair": "Mn–Mn", "distance_Å": 7.94, "neighbours": 16, "J_meV": -0.5}, {"pair": "Mn–Mn", "distance_Å": 9.92, "neighbours": 2, "J_meV": 4.3}, {"pair": "Mn–Mn", "distance_Å": 10.66, "neighbours": 8, "J_meV": -4.3}]}, "ground_state": {"method": "r²SCAN", "program": "dft", "energy_above_hull_meV_per_atom": 87, "magnetic_order": "ferromagnetic"}, "notes_on_the_results": {"notes": ["In this calculation it is a metal. The moment on Ni (0.12 μB) counts as induced, and not as a spin. Induced moments are by Hirshfeld's partitioning.", "All of one atom's couplings add up to: Mn +91.6 meV. The model fades them out between 12 and 24 Å, and each sum is of the faded ones, though the chief couplings are given whole.", "Cooled in UppASD, the model ends in a spiral with a period of about 50 Å, 0.88 meV per spin below this order. That gain is 1.9% of the cooled state's energy. In that state the Mn–Mn pairs at 5.68 Å that are parallel in this order have a mean cosine of +0.81, and the Mn–Mn pairs at 10.66 Å that are parallel in this order have a mean cosine of +0.31.", "In a classical Monte Carlo (UppASD) the cooled state orders at 221 K, against 361 K in mean field. Since that state isn't the collinear order that was calculated, neither of its temperatures is given as a value. Couplings from small turns may not hold so far from the calculated order, so they suggest only that turning some spins would lower it.", "The response is on a k-mesh of 1,125 points, with a smearing of 0.1 eV.", "A metal's distant couplings converge slowly. In our test on 142 metals of up to 16 atoms, by the force theorem, a k-mesh 1.5 times as fine, with the couplings faded out by 36 Å, changed the mean-field temperature by a median 1%. It changed those stiffnesses and magnon speeds that we would give as values by a median 3%, and one in ten by over 14%, and it reversed the order's stability against small turns in 9 of the metals."]}, "run_times": {"this_property": ["r²SCAN single point (5 atoms, 200 k-points, spin-polarised, light settings): 8 s on 4 vCPUs (AMD EPYC).", "r²SCAN single point with exchange couplings (5 atoms, 1,125 k-points, spin-polarised): 6.3 min on 4 vCPUs (Intel Xeon).", "UppASD, classical Heisenberg Monte Carlo temperature scan with the model's ground state (1 spin and 382 couplings per cell, supercells of some thousands of spins): 18 min on 2 vCPUs (AMD EPYC).", "Together these used 61 vCPU-minutes."]}}